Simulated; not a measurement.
{"formula": "Sr11InSb9", "space_group": "Iba2", "property": "spin–orbit splittings at the band edges", "method": {"name": "r²SCAN with spin–orbit coupling", "program": "dft", "known_error": "In our tests on 11 semiconductors with no atom heavier than tellurium, r²SCAN's split-off energies were typically 5% under the measured ones (in Carrier and Wei, arXiv:cond-mat/0403409), while its gaps are usually too narrow, and its spin splittings have had only one test against measurement (Sakano et al., arXiv:1205.3005)."}, "notes": ["The bands, and so the gap, were made self-consistent with spin–orbit coupling, with no atom moved.", "Coordinates of k are in the reciprocal axes of the conventional cell.", "The remaining notes are on the crystal's structure and ground state.", "Without spin–orbit coupling, a narrow gap in r²SCAN+rVV10 of a compound of Sb, Te, Hg or Tl can be too wide as well as too narrow."], "structure": {"cell": {"a": 12.423, "b": 13.13, "c": 17.573}, "sites": [["Sr", "4a", 0, 0, 0], ["Sr", "8c", 0.0734, 0.2777, 0.0219], ["Sr", "8c", 0.0902, 0.2727, 0.3381], ["Sr", "8c", 0.1589, 0.1739, 0.6797], ["Sr", "8c", 0.1835, 0.4464, 0.5514], ["Sr", "8c", 0.1855, 0.442, 0.8098], ["In", "4a", 0, 0, 0.2862], ["Sb", "4b", 0, 0.5, 0.4286], ["Sb", "8c", 0.0339, 0.396, 0.1828], ["Sb", "8c", 0.1291, 0.1164, 0.1767], ["Sb", "8c", 0.1464, 0.1385, 0.8684], ["Sb", "8c", 0.1766, 0.1782, 0.4974]], "relaxed_in": "r²SCAN+rVV10", "starting_structure": "a measured one from the Crystallography Open Database"}, "values": {"r²SCAN_gap_without_the_coupling_eV": 1.18, "r²SCAN_gap_with_the_coupling_eV": 1.09, "valence_top_at": "Γ", "conduction_bottom_at": "near k = (0.4, 0.52, 0)", "valence_spin_splitting_meV": 0, "valence_spin_splitting_coefficient_α_eV_Å": "under 0.05", "conduction_spin_splitting_meV": 6, "conduction_spin_splitting_coefficient_α_eV_Å": 0.1}, "ground_state": {"method": "r²SCAN+rVV10", "program": "dft", "energy_above_hull_meV_per_atom": 0, "magnetic_order": "none"}, "notes_on_the_results": {"notes": ["Without the coupling, neither edge is a threefold level that lies clear of the other bands, so no split-off energy is given.", "Spins at the valence edge: the band's two branches lie within 1 meV of each other. Near Γ they have no splitting that is linear in k, or one with a coefficient under 0.05 eV Å. The fit gives about 0.045, which is too small to be resolved here.", "Spins at the conduction edge: the band's two branches lie 6.2 meV apart. The edge lies 0.054 Å⁻¹ from the zone-boundary point k = (0.5, 0.5, 0), where time reversal makes them meet, and 1.6 meV lower than the band there. Near that point they part by 2αk, with a linear coefficient α of 0.10 eV Å along [2 3 0], 0.05 roughly along [2 −1 0], and next to nothing at right angles to both. The spins circle round the point at right angles to k, in Rashba's pattern. Their component along any one axis makes up at most 76% of their squared length, with each direction of k weighted by its splitting squared. The points that are equivalent to it, or nearly, have other axes, and over them all the share is 58%. Rashba's pattern makes up 88% of the spins' squared length, with the same weights."]}, "run_times": {"this_property": ["r²SCAN single point (42 atoms, 2×2×2 k-mesh): 63 s on 4 vCPUs (AMD EPYC).", "r²SCAN single point (42 atoms, 3×3×3 k-mesh): 43 s on 16 vCPUs (AMD EPYC).", "r²SCAN single point with band energies, 3 runs (42 atoms, 2×2×2 k-mesh): from 75 s (bands at 27 k-points) to 84 s (bands at 17 k-points) on 16 vCPUs (AMD EPYC), summing to 4.0 min.", "r²SCAN+SOC single point with band energies (42 atoms, 2×2×2 k-mesh, with a search for the band edges over many further k-points): 9.8 min on 16 vCPUs (AMD EPYC).", "Together these used 3.9 vCPU-hours."]}}